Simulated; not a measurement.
{"formula": "RaFeOsO6", "space_group": "P312", "property": "orbital make-up of the electronic states", "method": {"name": "r²SCAN+U (U = 2.5 eV on Fe), with Löwdin's projections of the states", "program": "our DFT code", "known_error": "In our tests on eleven compounds of Cr to Ni, VASP's U, which acts on other orbitals than our DFT code's, gave the d states 1 to 9 points more of the valence edge, in one made the lowest empty state another band's, and moved the d states' centre up by up to 0.4 eV and the anion's p down by up to 0.6 in the five where those were compared, while another choice of orbitals often changes a share by 10 to 60% of itself."}, "notes": ["Our DFT code projects the states on free atoms' orbitals, made orthogonal by Löwdin's method, and our own script averages over energy, so counts and shares are approximate.", "A shell's centre is the mean energy of the middle 80% of its filled states, over all its element's atoms, and its marks are the means around their 10% and 90% points. Its count includes its share of the bonds, so a formally empty shell has one too.", "What a shell has below the lowest energy that is counted, as in the 2s bands of N, O and F, is left out, so its count can be short.", "Energies are from the valence-band top, and states are counted down to −12 eV. A shell may have gaps between its marks, so its centre is a mean and needn't be a level. Weight in a distant band can pull a mark far out, and the centre too.", "The U lowers the filled states of the shell that it acts on and raises the empty ones, so these figures depend on its size.", "The shares of the highest filled and the lowest empty state are means over any states that are degenerate with them. Those within 0.3 eV can differ, since a flatter band nearby can outweigh that state.", "The rest of the states lies in shells that aren't named, such as most elements' outer s, or in no orbital, as between the atoms. Most metals' empty p shells aren't projected on, so their neighbours' counts and shares take in part of that weight.", "The empty d shell of Ra is projected on for the shares, and not for the counts.", "The d shell of Ra is wide enough to take in part of the neighbours' states, so its weight in the filled states can be too high.", "These states are calculated without spin–orbit coupling, which would split Os 5d, and could mix or swap the make-up of the band edges.", "The remaining notes are on the crystal's structure and ground state.", "Nearly all the compounds of Ra from which the hull is built are copies of like elements' compounds, so a missing competing phase is likelier than usual.", "The ground state's two gaps alone don't show whether spin–orbit coupling has inverted the bands.", "With spin–orbit coupling a gap in r²SCAN+U is usually too narrow, unless the bands are inverted, so it needn't be nearer the real one than the gap without.", "The magnetic orders were compared without spin–orbit coupling, which is strong on Os, and can change which is lowest.", "r²SCAN+U can choose the wrong magnetic order, or give one to a crystal that really has none."], "caution": "The crystal's structure or ground state is in some doubt; see the notes after the results.", "values": {"filled_shells": {"Fe 3d": {"electrons_per_atom": 5.6, "centre_eV": -6.2, "lower_mark_eV": -7.6, "upper_mark_eV": -2.3}, "Os 5d": {"electrons_per_atom": 4.8, "centre_eV": -6.12, "lower_mark_eV": -7.4, "upper_mark_eV": -1.8}, "O 2p": {"electrons_per_atom": 4.9, "centre_eV": -3.61, "lower_mark_eV": -6.9, "upper_mark_eV": -1.6}}, "shares_within_0.3_eV_of_the_valence_band_top_percent": {"O 2p": 47, "Os 5d": 44, "Fe 3d": 4, "Ra 6d": 2, "the rest": 3}, "shares_within_0.3_eV_of_the_conduction_band_bottom_percent": {"Os 5d": 43, "O 2p": 33, "Fe 3d": 19, "Ra 6d": 1, "the rest": 4}, "shares_of_the_highest_filled_state_percent": {"O 2p": 50, "Os 5d": 42, "Fe 3d": 4, "Ra 6d": 2, "the rest": 2}, "shares_of_the_lowest_empty_state_percent": {"Os 5d": 44, "O 2p": 27, "Fe 3d": 24, "Ra 6d": 1, "the rest": 5}}, "structure": {"cell": {"a": 5.293, "c": 5.697}, "sites": [["Ra", "1a", 0, 0, 0], ["Fe", "1d", "1/3", "2/3", 0.5], ["Os", "1f", "2/3", "1/3", 0.5], ["O", "6l", 0.422, 0.0168, 0.6943]], "relaxed_in": "r²SCAN+U (U = 2.5 eV on Fe)", "starting_structure": "a guess, made by putting other elements into another crystal's structure, with its cell estimated from like compounds, by learned potentials and a fit to DFT's volumes"}, "ground_state": {"method": "r²SCAN+U", "program": "our DFT code", "energy_above_hull_meV_per_atom": 14, "magnetic_order": "antiferromagnetic"}, "notes_on_the_results": {"notes": ["The remaining notes are on the crystal's structure and ground state.", "The electrons with a U may settle in several states, and this is the lowest that a search found in this cell.", "The crystal has moments on Os, which has no U, and in our tests on such compounds so narrow a gap in r²SCAN+U was typically a seventh of HSE06's."]}, "run_times": {"this_property": ["Our DFT code, r²SCAN+U single point with density of states, 2 runs (18 atoms, 147 k-points, 720-point k-mesh for the density of states, spin-polarised): 1.9 to 2.1 min each on 16 vCPUs (Intel Xeon).", "Of these, the runs added for the analysis of the shells (methods run: r²SCAN+U) used 33 vCPU-minutes.", "Of these, the runs added for the analysis of the band edges (methods run: r²SCAN+U) used 31 vCPU-minutes.", "A calculation may also rest on runs that weren't added for it."]}}